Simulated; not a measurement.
{"formula": "CsAgPuCl5", "space_group": "C2/c", "property": "band gap", "method": {"name": "HSE06, without phonons or spin–orbit coupling", "program": "dft", "known_error": "We have no test on such magnets, and in our tests on four magnetic dioxides of actinides HSE06 missed the measured gap by 0.3 eV on average."}, "notes": ["The least direct gap is taken within one spin.", "Spin–orbit coupling, which is left out, splits a partly filled f shell, and may change this gap markedly.", "Coordinates of k are in the reciprocal axes of the conventional cell.", "The remaining notes are on the crystal's structure and ground state.", "A partly filled 5f shell has several states in r²SCAN, and a calculation can end in one that is up to 0.1 eV per atom above the lowest, with another gap and another ranking of the magnetic orders.", "r²SCAN puts the filled 5f levels of plutonium too high and the empty ones too low, so the real gap may be much wider than r²SCAN's, as it was by 1.5 to 2 eV in our tests of three dioxides.", "r²SCAN+rVV10 can choose the wrong magnetic order, or give one to a crystal that really has none."], "caution": "The crystal's structure or ground state is in some doubt; see the notes after the results.", "structure": {"cell": {"a": 8.596, "b": 12.445, "c": 10.115, "beta": 106.64}, "sites": [["Cs", "4e", 0, 0.354, 0.25], ["Ag", "4e", 0, 0.6751, 0.25], ["Pu", "4a", 0, 0, 0], ["Cl", "4e", 0, 0.0816, 0.25], ["Cl", "8f", 0.1029, 0.1991, 0.5901], ["Cl", "8f", 0.1886, 0.4318, 0.954]], "relaxed_in": "r²SCAN+rVV10", "starting_structure": "a calculated one from the Alexandria database"}, "values": {"band_gap_eV": 3.46, "gap_type": "indirect", "valence_top_at": "Γ", "conduction_bottom_at": "zone-boundary point k = (0, 1, 0)", "least_direct_gap_eV": 3.5, "least_direct_gap_at": "Γ", "band_gap_with_spin_orbit_eV": null}, "ground_state": {"method": "r²SCAN+rVV10", "program": "dft", "energy_above_hull_meV_per_atom": 64, "band_gap_eV": 1.02, "band_gap_with_spin_orbit_eV": 0.9, "magnetic_order": "ferromagnetic", "kind_of_order_is_decided_in_this_method": false}, "notes_on_the_results": {"notes": ["Both edges belong to the majority spin.", "HSE06 with spin–orbit coupling isn't set up here for magnets. The change that the coupling makes in r²SCAN+rVV10 would leave a gap of 3.34 eV, but what it does to this partly filled shell there needn't hold in HSE06.", "The remaining notes are on the crystal's structure and ground state.", "The ground state's moments on plutonium are the spins alone, without the orbital moments that spin–orbit coupling brings. The real moments on plutonium, and their order, may be quite different, or they may vanish.", "The magnetic order is undecided, since the lowest states are too close to rank with confidence."]}, "run_times": {"this_property": ["HSE06 single point with band energies (16 atoms, 18 k-points, bands at 4 k-points, spin-polarised): 9.3 min on 16 vCPUs (Intel Xeon).", "HSE06 single point with band energies (16 atoms, 18 k-points, bands at 4 k-points, spin-polarised): 4.7 min on 32 vCPUs (Intel Xeon).", "PBEsol+U single point, 2 runs (16 atoms, 9 k-points, spin-polarised): 28 to 50 s each on 4 vCPUs (Intel Xeon).", "PBEsol+U search for the lowest filling of the orbitals (16 atoms, 9 k-points, spin-polarised, light settings): 2.3 min on 4 vCPUs (Intel Xeon).", "Together these used 5.2 vCPU-hours."]}}